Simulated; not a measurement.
{"formula": "Hf2TaGa2", "space_group": "P4/mbm", "property": "orbital make-up of the electronic states", "method": {"name": "r²SCAN, with Löwdin's projections of the states", "program": "our DFT code", "known_error": "In our tests on 61 crystals, our DFT code and VASP agreed within 0.05 eV on a centre and 1 point on a share nine times in ten, but another choice of orbitals often changes a share by 10 to 60% of itself, and typically moves a centre by 0.1 eV, or by 0.3 for an early metal's d and 0.7 for a metal's p."}, "notes": ["Our DFT code projects the states on free atoms' orbitals, made orthogonal by Löwdin's method, and our own script averages over energy, so counts and shares are approximate.", "A shell's centre is the mean energy of the middle 80% of its filled states, over all its element's atoms, and its marks are the means around their 10% and 90% points. Its count includes its share of the bonds, so a formally empty shell has one too.", "Energies are from the Fermi level, and states are counted down to −17 eV. A shell may have gaps between its marks, so its centre is a mean and needn't be a level. Weight in a distant band can pull a mark far out, and the centre too.", "Densities of states are of both spins, and are converged to about 5%, except beside narrow peaks and in dips. Those at the Fermi level are averaged over about 0.1 eV, so beside a steep edge they take in its tail.", "The rest of the states lies in shells that aren't named, such as most elements' outer s, or in no orbital, as between the atoms. Most metals' empty p shells aren't projected on, so their neighbours' counts and shares take in part of that weight.", "These states are calculated without spin–orbit coupling, which would split Hf 5d and Ta 5d.", "The remaining notes are on the crystal's structure and ground state.", "The magnetic orders were compared without spin–orbit coupling, which is strong on Ta, and can change which is lowest."], "caution": "The crystal's structure or ground state is in some doubt; see the notes after the results.", "values": {"filled_shells": {"Hf 5d": {"electrons_per_atom": 3.1, "centre_eV": -1.77, "lower_mark_eV": -5.7, "upper_mark_eV": -0.4}, "Ta 5d": {"electrons_per_atom": 3.9, "centre_eV": -1.33, "lower_mark_eV": -4.1, "upper_mark_eV": -0.3}, "Ga 4s": {"electrons_per_atom": 1.0, "centre_eV": -6.85, "lower_mark_eV": -9.0, "upper_mark_eV": -3.3}, "Ga 4p": {"electrons_per_atom": 2.4, "centre_eV": -2.54, "lower_mark_eV": -6.2, "upper_mark_eV": -0.8}}, "states_at_the_fermi_level_per_eV_per_atom": 0.64, "mean_states_per_eV_per_atom_in_ranges_from_the_fermi_level": {"−1.5 to 0 eV": 1.04, "−0.3 to 0 eV": 0.71, "0 to 0.3 eV": 0.63, "0 to 1.5 eV": 0.39}, "shares_at_the_fermi_level_percent": {"Hf 5d": 44, "Ta 5d": 41, "Ga 4p": 8, "the rest": 6}, "states_at_the_fermi_level_per_eV_per_atom_of_its_element": {"Hf 5d": 0.71, "Ta 5d": 1.32, "Ga 4s": 0.005, "Ga 4p": 0.13}}, "structure": {"cell": {"a": 7.058, "c": 3.648}, "sites": [["Hf", "4g", 0.1774, 0.6774, 0], ["Ta", "2b", 0, 0, 0.5], ["Ga", "4h", 0.3748, 0.8748, 0.5]], "relaxed_in": "r²SCAN", "starting_structure": "a calculated one from the Alexandria database"}, "ground_state": {"method": "r²SCAN", "program": "our DFT code", "energy_above_hull_meV_per_atom": 56, "magnetic_order": "antiferromagnetic", "kind_of_order_is_decided_in_this_method": false}, "notes_on_the_results": {"notes": ["Within 1.5 eV of the Fermi level the density of states, per eV and atom and averaged over about 0.1 eV, is highest (1.42) at −0.55 eV. It stays above half of that from −1.78 to −0.12 eV, which reaches beyond those 1.5 eV. Within 1.5 eV of the Fermi level it is lowest (0.24) at the upper end of that range.", "The remaining notes are on the crystal's structure and ground state.", "The magnetic order is undecided, since the lowest states are too close to rank with confidence. Only some starts reach its moments, and DFT often gives such a metal moments that the real one lacks, so this one's may not be real."]}, "run_times": {"this_property": ["Our DFT code, r²SCAN single point with density of states (20 atoms, 5×5×5 k-mesh, 900-point k-mesh for the density of states, spin-polarised): 2.6 min on 16 vCPUs (Intel Xeon)."]}}